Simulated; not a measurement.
{"formula": "CsAcO2", "space_group": "R-3m", "property": "effective masses", "method": {"name": "r²SCAN without spin–orbit coupling or phonons, as the bare bands' conductivity masses, averaged over each edge's carriers at 300 K", "program": "The DFT code and BoltzTraP2 26.3.1", "known_error": "In our tests against HSE06 with spin–orbit coupling, r²SCAN's mean masses were 8% off for the electrons of 12 semiconductors and 13% off for the holes of nine, which were mostly too light."}, "notes": ["A carrier's mass is the harmonic mean over directions.", "The distance to the next band is the least at one k-point, among the states within 0.1 eV of the edge.", "Spin–orbit coupling on its heavy atoms can change the masses markedly.", "Coordinates of k are in the reciprocal axes of the conventional cell.", "The remaining notes are on the crystal's structure and ground state.", "The gap in r²SCAN is typically 20 to 30% too narrow, by our tests.", "With spin–orbit coupling a gap in r²SCAN is usually too narrow, so it needn't be nearer the real one than the gap without."], "values": {"electron_mass_mₑ": 0.56, "electron_masses_by_direction_mₑ": {"in the ab plane": 0.51, "along c": 0.68}, "electron_density_of_states_mass_mₑ": 1.3, "effective_density_of_conduction_states_at_300_K_per_cm3": 3.6e+19, "conduction_bottom_at": "zone-boundary point k = (0, 0.5, 1)", "distance_to_the_next_conduction_band_eV": 2.48, "hole_mass_mₑ": 1.1, "hole_masses_by_direction_mₑ": {"in the ab plane": 0.99, "along c": 1.4}, "hole_density_of_states_mass_mₑ": 3.5, "effective_density_of_valence_states_at_300_K_per_cm3": 1.7e+20, "valence_top_at": "zone-boundary point k = (0, 0.5, 1)", "distance_to_the_next_valence_band_eV": 0.09}, "structure": {"cell": {"a": 3.902, "c": 20.851}, "sites": [["Cs", "3a", 0, 0, 0], ["Ac", "3b", 0, 0, 0.5], ["O", "6c", 0, 0, 0.225]], "relaxed_in": "r²SCAN", "starting_structure": "a calculated one from the Open Quantum Materials Database"}, "ground_state": {"method": "r²SCAN", "program": "dft", "energy_above_hull_meV_per_atom": 0, "magnetic_order": "none"}, "run_times": {"this_property": ["r²SCAN single point with band energies, 6 runs (4 atoms, 108 k-points): from 6 s (bands at 66 k-points) to 18 s (bands at 320 k-points) on 4 vCPUs (Intel Xeon), summing to 77 s.", "BoltzTraP2, band interpolation and Boltzmann transport (4 atoms, 4 bands, 699 irreducible k-points): 44 s on 4 vCPUs (AMD EPYC).", "Together these used 8.1 vCPU-minutes."]}}